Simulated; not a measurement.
{"formula": "Rb3La2NpSe6", "space_group": "C2/m", "property": "orbital make-up of the electronic states", "method": {"name": "r²SCAN+rVV10, with Löwdin's projections of the states", "program": "our DFT code", "known_error": "In our tests on 61 crystals, our DFT code and VASP agreed within 0.05 eV on a centre and 1 point on a share nine times in ten, but another choice of orbitals often changes a share by 10 to 60% of itself, and typically moves a centre by 0.1 eV, or by 0.3 for an early metal's d and 0.7 for a metal's p."}, "notes": ["Our DFT code projects the states on free atoms' orbitals, made orthogonal by Löwdin's method, and our own script averages over energy, so counts and shares are approximate.", "A shell's centre is the mean energy of the middle 80% of its filled states, over all its element's atoms, and its marks are the means around their 10% and 90% points. Its count includes its share of the bonds, so a formally empty shell has one too.", "Energies are from the valence-band top, and states are counted down to −12 eV, or −17 for Rb 4p, La 5d, Np 6d and Se 4p. A shell may have gaps between its marks, so its centre is a mean and needn't be a level. Weight in a distant band can pull a mark far out, and the centre too.", "In reality the 5f states of Np are much changed by spin–orbit coupling and by correlation, which are left out, so their figures are only a rough guide.", "The shares of the highest filled and the lowest empty state are means over any states that are degenerate with them. Those within 0.3 eV can differ, since a flatter band nearby can outweigh that state.", "The rest of the states lies in shells that aren't named, such as most elements' outer s, or in no orbital, as between the atoms. Most metals' empty p shells aren't projected on, so their neighbours' counts and shares take in part of that weight.", "The d shells of La and Np are wide enough to take in part of the neighbours' states, so their weight in the filled states can be too high.", "The f shell of La is empty in the free atom, so its count is mixed in from other states, and its weight in the filled states depends much on the projection.", "These states are calculated without spin–orbit coupling, which would split Rb 4p and Se 4p.", "The remaining notes are on the crystal's structure and ground state.", "A partly filled 5f shell has several states in r²SCAN, and a calculation can end in one that is up to 0.1 eV per atom above the lowest, with another gap and another ranking of the magnetic orders.", "The ground state's moments on neptunium are the spins alone, without the orbital moments that spin–orbit coupling brings. The real moments on neptunium, and their order, may be quite different, or they may vanish.", "r²SCAN puts the filled 5f levels of neptunium too high and the empty ones too low, so the real gap may be much wider than r²SCAN's.", "With spin–orbit coupling a gap in r²SCAN+rVV10 is usually too narrow, so it needn't be nearer the real one than the gap without.", "r²SCAN+rVV10 can choose the wrong magnetic order, or give one to a crystal that really has none."], "caution": "The crystal's structure or ground state is in some doubt; see the notes after the results.", "structure": {"cell": {"a": 7.631, "b": 13.218, "c": 8.275, "beta": 107.91}, "sites": [["Rb", "2a", 0, 0, 0], ["Rb", "4g", 0, 0.3322, 0], ["La", "4h", 0, 0.1666, 0.5], ["Np", "2d", 0, 0.5, 0.5], ["Se", "4i", 0.2398, 0, 0.7037], ["Se", "8j", 0.2319, 0.3359, 0.7034]], "relaxed_in": "r²SCAN+rVV10", "starting_structure": "a calculated one from the Alexandria database"}, "values": {"filled_shells": {"Rb 4p": {"electrons_per_atom": 6.0, "centre_eV": -11.3, "lower_mark_eV": -11.7, "upper_mark_eV": -11.1}, "La 5d": {"electrons_per_atom": 1.7, "centre_eV": null, "lower_mark_eV": null, "upper_mark_eV": -1.9}, "La 4f": {"electrons_per_atom": 0.2, "centre_eV": -1.78, "lower_mark_eV": -2.7, "upper_mark_eV": -1.0}, "Np 6d": {"electrons_per_atom": 1.9, "centre_eV": null, "lower_mark_eV": null, "upper_mark_eV": -2.1}, "Np 5f": {"electrons_per_atom": 4.2, "centre_eV": -0.33, "lower_mark_eV": -1.7, "upper_mark_eV": -0.1}, "Se 4p": {"electrons_per_atom": 4.8, "centre_eV": -2.29, "lower_mark_eV": -3.2, "upper_mark_eV": -1.6}}, "shares_within_0.3_eV_of_the_valence_band_top_percent": {"Np 5f": 85, "Se 4p": 10, "La 5d": 3, "La 4f": 1, "the rest": 1}, "shares_within_0.3_eV_of_the_conduction_band_bottom_percent": {"La 5d": 48, "Np 6d": 21, "Se 4p": 7, "Np 5f": 4, "La 4f": 2, "the rest": 18}, "shares_of_the_highest_filled_state_percent": {"Np 5f": 70, "Se 4p": 24, "La 4f": 4, "La 5d": 1, "the rest": 1}, "shares_of_the_lowest_empty_state_percent": {"La 5d": 50, "Np 6d": 24, "Se 4p": 7, "the rest": 19}, "other_spins_edge_below_the_valence_band_top_eV": 1.25, "other_spins_edge_above_the_conduction_band_bottom_eV": 0.14, "top_and_bottom_have_opposite_spins": false}, "ground_state": {"method": "r²SCAN+rVV10", "program": "our DFT code", "energy_above_hull_meV_per_atom": 0, "magnetic_order": "ferromagnetic", "kind_of_order_is_decided_in_this_method": false}, "notes_on_the_results": {"notes": ["Part of La 5d lies far down, among the s bands, which pull its lower mark down to −11.1 eV, and can pull its centre too, which comes out at −3.31 eV, so neither is given as a value.", "Part of Np 6d lies far down, among the s bands, which pull its lower mark down to −12.4 eV, and can pull its centre too, which comes out at −3.74 eV, so neither is given as a value.", "The highest energy at which Rb 4p holds most of the states is −10.93 eV, and the next band begins 7.10 eV above that.", "The remaining notes are on the crystal's structure and ground state.", "The magnetic order is undecided, since the lowest states are too close to rank with confidence. The spins lie 7.6 Å or more apart and hardly couple, so they would be paramagnetic at all but the lowest temperatures.", "The gap depends on the order: in r²SCAN+rVV10 and on the same k-points, another state, with opposed spins and no net moment, has a gap that is 0.07 eV wider."]}, "run_times": {"this_property": ["Our DFT code, r²SCAN+rVV10 single point with density of states (12 atoms, 4×4×4 k-mesh, 567-point k-mesh for the density of states, spin-polarised): 1.8 min on 16 vCPUs (Intel Xeon)."]}}